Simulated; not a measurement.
{"formula": "Zr3FeGe3", "space_group": "C2/m", "property": "altermagnetism and spin splitting", "method": {"name": "r²SCAN", "program": "dft", "known_error": "Its classing of a given order agreed with a second analysis for all 137 antiferromagnets in our tests, so it is as sure as the calculated order and structure."}, "notes": ["In the calculated order, spins are opposed in half of the Fe–Fe pairs at 3.10 Å and in all at 3.93 Å. The real crystal's pattern can be another.", "The remaining notes are on the crystal's structure and ground state.", "r²SCAN puts the magnetic metals Cr, Fe and Co too low in energy beside many of their compounds, so one that has been made can seem unstable, most of all where that element is among its competing phases.", "A non-collinear magnetic order, of which none was calculated, may be lower.", "r²SCAN can give a metal moments that are too large, or that the real one lacks, and can choose the wrong order."], "caution": "The crystal's structure or ground state is in some doubt; see the notes after the results.", "structure": {"cell": {"a": 10.155, "b": 3.925, "c": 13.271, "beta": 110.31}, "sites": [["Zr", "4i", 0.0265, 0, 0.3799], ["Zr", "4i", 0.1037, 0, 0.9199], ["Zr", "4i", 0.2431, 0, 0.2262], ["Fe", "4i", 0.2689, 0, 0.5945], ["Ge", "4i", 0.3647, 0, 0.4489], ["Ge", "4i", 0.3765, 0, 0.9257], ["Ge", "4i", 0.4699, 0, 0.7646]], "relaxed_in": "r²SCAN", "starting_structure": "a guess, made by putting other elements into a known structure and scaling its cell"}, "values": {"is_altermagnet": false, "largest_spin_moment_within_a_sphere_μB": 2.25}, "ground_state": {"method": "r²SCAN", "program": "dft", "energy_above_hull_meV_per_atom": 27, "magnetic_order": "antiferromagnetic"}, "notes_on_the_results": {"notes": ["It isn't an altermagnet, since a translation takes one spin's atoms to the other's, which makes the two spins' bands the same at every k-point. None of the orders that were searched is one.", "The remaining notes are on the crystal's structure and ground state.", "Against the structure on which the magnetic orders were first compared, the lowest one's relaxation strains the crystal by up to 1.5% and shifts atoms by up to 0.06 Å."]}}